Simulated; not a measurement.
{"formula": "Ba3Cu4As4", "space_group": "C2/m", "property": "optical response and colour of a metal", "method": {"name": "r²SCAN", "program": "dft", "known_error": "In our tests on 21 metals, its reflectance near 633 nm missed the measured one by 4 percentage points in the median, but by 19 to 28 in copper, TiN and AuAl₂, and in an earlier test by 38 in VN."}, "notes": ["The spectrum is that of independent particles, without local fields or spin–orbit coupling. The free electrons' damping isn't calculated, but taken as 0.1 eV. The transitions between bands are smeared by 0.1 eV, and their lifetimes, which would smooth peaks and dips, are left out.", "A reflectance is a flat surface's at normal incidence, and the colour is that of its mirror reflection in daylight. They and ε are means over polarisations. The film is free-standing and has that mean ε, and the sunlight is AM1.5G. The sphere is far smaller than the wavelength, and a value for a range is a mean over photon energy.", "r²SCAN puts the filled d bands of Cu too high, so any transitions from them begin too low, in a true metal by some tenths of an eV.", "The lowest plasmon is taken as the first energy at which ε₁ rises through zero with an ε₂ under 2, or under 5 if that zero is sharp. The strongest peak of energy loss can lie far higher. Over 8 eV ε₁ often grazes zero, so the plasmon can be many eV wide, and another zero could have counted. Its energy hasn't been tested against measurement."], "values": {"unscreened_plasma_energy_of_free_electrons_eV": 1.87, "least_unscreened_plasma_energy_over_polarisations_eV": 0.66, "polarisation_of_plasmon_and_onset": "in the direction in which the crystal conducts best", "lowest_plasmon_eV": 11.99, "interband_onset_eV": null, "reflectance_percent": {"450 nm": 37, "550 nm": 42, "633 nm": 43, "650 nm": 43}, "permittivity_at_633_nm": {"ε1": 7.5, "ε2": 14}, "interband_ε2": {"0.5 eV": 3.6, "0.75 eV": 8.3, "1 eV": 7.8, "1.25 eV": 11, "1.5 eV": 10, "2 eV": 14, "3 eV": 9.2, "5 eV": 7.4}, "colour_CIELAB": {"L*": 71, "a*": 0, "b*": 5, "C*": 5}, "sunlight_absorbed_by_an_opaque_piece_percent": 61, "daylight_through_a_10_nm_film_percent": 36, "width_of_hyperbolic_range_eV": 0.35, "absorption_of_a_small_sphere_in_water_um2_per_um3": {"400 to 700 nm": 14, "700 to 1350 nm": 3.3}, "mean_interband_ε2_from_800_to_2500_nm": 8.5}, "structure": {"cell": {"a": 25.205, "b": 4.273, "c": 4.893, "beta": 97.85}, "sites": [["Ba", "2a", 0, 0, 0], ["Ba", "4i", 0.3464, 0, 0.8896], ["Cu", "4i", 0.0952, 0, 0.5672], ["Cu", "4i", 0.2616, 0, 0.371], ["As", "4i", 0.1915, 0, 0.6691], ["As", "4i", 0.4479, 0, 0.4621]], "relaxed_in": "r²SCAN", "starting_structure": "a calculated one from the Alexandria database"}, "ground_state": {"method": "r²SCAN", "program": "dft", "energy_above_hull_meV_per_atom": 22, "magnetic_order": "none"}, "notes_on_the_results": {"notes": ["The free electrons' plasma energy is 1.87 eV (2.9 along b, 1.4 at 5° from c and 0.7 nearly perpendicular to the bc plane). The plasmon is given for light polarised in the direction in which the crystal conducts best. That polarisation's ε₁ first rises through zero at 0.75 eV, but with an ε₂ of 4.1 that is too damped to count as a plasmon. With such a loss a zero counts only if its width is under a fifth of its energy, and this one's width is 0.21 eV, which depends on the assumed damping. The lowest zero that is sharp, or has little loss, is the plasmon at 11.99 eV.", "Up to 8 eV, the mean ε₂ of the transitions between bands has a local peak of 15 at 1.9 eV. For light polarised in the direction in which the crystal conducts best, the ε₂ of the transitions between bands is already over 1 at 0.3 eV, the lowest energy that is looked at, so no onset is given. A clear window, in which it stays under 1 just above the plasmon, is looked for only where the plasmon lies under 5 eV.", "At 633 nm, by axis, ε is 1.7 + 23i at 5° from a, 10 + 13i along b and 10 + 7.2i nearly perpendicular to the ab plane. Depending on the polarisation, the reflectance runs from 33 to 55%, a contrast of 22 points.", "The absorption of a small sphere of it in water has no strong, clear peak between 0.5 and 5 eV, but rises to 52 μm² per μm³ by 5 eV. The sphere's plasmon needs ε₁ near −3.5 and a small ε₂.", "From 0.3 eV, the lowest energy that is looked at, to 0.65 eV the crystal is hyperbolic: ε₁ is negative for one polarisation and positive for another, and in both larger in size than ε₂. The loss matters least at 0.39 eV, where ε is −37 + 15i along b and 30 + 5.6i at 3° from a. Its upper end is set by the negative ε₁, and just beyond it ε is −4.5 + 4.5i along b."]}, "run_times": {"this_property": ["r²SCAN single point with independent-particle optics (11 atoms, 240 k-points, 172 bands, k·p interpolation between the k-points): 72 s on 16 vCPUs (AMD EPYC)."]}}